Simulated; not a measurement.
{"formula": "NaAgPtBr6", "space_group": "P-31c", "property": "relaxed structure and formation energy", "method": {"name": "r²SCAN+rVV10", "program": "dft"}, "notes": ["A learned potential took the relaxation's first steps, and DFT finished it. No distortion of lower symmetry was looked for, except any that an order of spins or orbitals brings, so the crystal may be unstable against one.", "The values with spin–orbit coupling rest on a further run, with no atom moved. All the others leave it out.", "The hull is built from a list of measured and predicted phases of these elements, in the same method. Most of those were relaxed by a learned potential and then loosely by DFT, which in a few left the potential's cell as it was.", "In our tests the cohesive energies of 22 transition metals missed by 0.4 eV per atom on average, and a compound carries its elements' errors in proportion.", "The formation energy is relative to bcc Na, fcc Ag, fcc Pt and solid Br₂.", "Our list of phases has no other structure of this formula, so none was compared.", "r²SCAN+rVV10 puts Cu's and Ag's filled d levels too high, so such a compound's gap is typically 1 to 2 eV too narrow, and can close."], "structure": {"cell": {"a": 6.852, "c": 11.823}, "sites": [["Na", "2c", "1/3", "2/3", 0.25], ["Ag", "2b", 0, 0, 0], ["Pt", "2d", "2/3", "1/3", 0.25], ["Br", "12i", 0.0405, 0.3689, 0.6259]], "relaxed_in": "r²SCAN+rVV10", "before_relaxation": {"source": "a calculated one from the Alexandria database", "space_group": "P-31c", "cell": {"a": 7.02, "c": 11.98}, "sites": [["Na", "2c", "1/3", "2/3", 0.25], ["Ag", "2b", 0, 0, 0], ["Pt", "2d", "2/3", "1/3", 0.25], ["Br", "12i", 0.0444, 0.3732, 0.6262]]}}, "values": {"formation_energy_eV_per_atom": -0.665, "energy_above_hull_meV_per_atom": 45, "cohesive_energy_eV_per_atom": 2.81, "band_gap_eV": 1.23, "gap_is_direct": false, "least_direct_gap_eV": 1.24, "density_g_per_cm3": 5.56, "volume_Å3_per_atom": 26.71, "magnetic_order": "none", "formation_energy_with_spin_orbit_eV_per_atom": -0.662, "band_gap_with_spin_orbit_eV": 1.2, "least_direct_gap_with_spin_orbit_eV": 1.22, "dimensions_of_bonding": 3, "is_polar": false, "nearest_neighbours_Å": {"Pt–Br": 2.5, "Ag–Br": 2.83, "Na–Br": 2.85}, "neighbours": {"Na": "6 Br at 2.85 Å [NaBr₆ octahedron, angles 78 to 96°]", "Ag": "6 Br at 2.83 Å [AgBr₆ octahedron, angles 85 to 95°]", "Pt": "6 Br at 2.50 Å [PtBr₆ octahedron]", "Br": "1 Pt at 2.50 Å, 1 Ag at 2.83 Å and 1 Na at 2.85 Å"}, "shortest_distances_of_other_pairs_Å": {"Na–Pt": 3.96}, "lowest_mixture_of_other_formulas": [{"formula": "Ag2PtBr6", "space_group": "R-3", "share_of_atoms": 0.5, "formation_energy_eV_per_atom": -0.411, "structure_is_from": "our own calculations"}, {"formula": "Na2PtBr6", "space_group": "P2_1/c", "share_of_atoms": 0.5, "formation_energy_eV_per_atom": -1.01, "structure_is_by_analogy": true}], "energy_above_that_mixture_meV_per_atom": 45}, "notes_on_the_results": {"notes": ["Through its 6 Br, Na shares edges with 3 Pt, and corners with 6 Ag. Through its 6 Br, Ag shares corners with 6 Na and 6 Pt. Through its 6 Br, Pt shares edges with 3 Na, and corners with 6 Ag.", "No moments survive from a start with parallel spins.", "The band gap is indirect, from M to a point near k = (0.67, −0.33, 0.3). The least direct gap lies at a point near k = (0.61, −0.23, 0.32). Here k is in the reciprocal axes of the conventional cell."], "on_the_method": {"known_error": "On compounds with a large volume per atom in our tests, it missed measured formation enthalpies by 0.06 eV per atom and volumes by 1.7% on average. Its competing phases and elements may have used any of our builds. Put on one zero, their energies agreed within 0.13 meV per atom in nine of ten, but about one magnetic run in fifty ended in another state."}}, "run_times": {"relaxation_and_ground_state": ["The learned potential PET-MAD, first guess at the structure, which DFT may not use (18 atoms): 11 s on 4 vCPUs (AMD EPYC).", "r²SCAN+rVV10 single point, 2 runs (18 atoms): 12 s (18 k-points) and 23 s (32 k-points, spin-polarised) on 4 vCPUs (Intel Xeon).", "r²SCAN+rVV10 single point (18 atoms, 96 k-points): 10 s on 16 vCPUs (Intel Xeon).", "r²SCAN+rVV10 relaxation (18 atoms, 32 k-points, 5 steps): 7 s on 16 vCPUs (AMD EPYC).", "r²SCAN+rVV10 single point with band energies, 4 runs (18 atoms, 32 k-points): from 6 s (bands at 42 k-points) to 12 s (bands at 30 k-points) on 16 vCPUs, summing to 39 s.", "r²SCAN+rVV10+SOC single point with band energies (18 atoms, 18 k-points, bands at 11 k-points): 21 s on 16 vCPUs (Intel Xeon).", "Together these used 24 vCPU-minutes."]}}